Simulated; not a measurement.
{"property": "core-level binding energies and their shifts (XPS)", "surface": "hydroxylated α-Al₂O₃(0001), with 15.3 bridging OH per nm²", "species": "What this step leaves on the surface.", "step": "First ligand exchange, on hydroxylated α-Al₂O₃(0001), with 15.3 bridging OH per nm²: SiH₂(NEt₂)₂ binds at O–H and loses NEt₂ as HNEt₂", "equation": "O–H* + SiH₂(NEt₂)₂ → O–SiH₂(NEt₂)* + HNEt₂", "notation": "A star marks what is bound to the surface. NEt₂ is diethylamido.", "molecules": ["SiH₂(NEt₂)₂, bis(diethylamino)silane (BDEAS)", "HNEt₂, diethylamine"], "structure_from": "r²SCAN+rVV10 in our DFT code relaxed it, after a search with a learned potential. In that functional the step's energy is -1.12 eV, where a negative one is downhill. That doesn't show that the step occurs, and the product may have lower forms.", "series": ["Core levels after a step on several surfaces: SiH₂(NEt₂)₂ binds at X–H and loses NEt₂ as HNEt₂, changing the surface", "Core levels after a step on hydroxylated α-Al₂O₃(0001), with 15.3 bridging OH per nm²: SiH₂L₂ binds at O–H and loses L as HL, changing the ligand L", "Core levels after a step on hydroxylated α-Al₂O₃(0001), with 15.3 bridging OH per nm²: a precursor of Si binds at O–H and loses NEt₂ as HNEt₂, changing the rest of the precursor", "Core levels after a step on hydroxylated α-Al₂O₃(0001), with 15.3 bridging OH per nm²: SiH₂(NEt₂)₂ loses one NEt₂ after another, the first as it arrives from the gas, changing the number of ligands already lost"], "slab": "The slab was cut from the bulk crystal, with 4 Al–O₃–Al layers, of which the lowest is held. Each outer Al was replaced by three H. Its back is bare and relaxed. Here its cell has 49 Al, 84 O, 32 H, Si, 4 C and N in all, on 1.37 nm², which makes 0.73 of the added species per nm².", "definition": "A binding energy is the energy that takes one electron out of that atom's core shell, with the other electrons relaxed and the nuclei held, as in the main line of an X-ray photoelectron spectrum (XPS). It counts from the clean face's vacuum level, with the substrate's own lines held where they are on the clean face, as spectra are aligned in practice. A measured spectrum counts from the sample's Fermi level, and so lies several eV lower, so it's the distances between the lines here, the substrate's included, that compare with one. A shift is this line less the other, so that a positive one is a higher binding energy. Its initial-state part is the change in the depth of the shell's Kohn–Sham level without a hole, and its final-state part is the rest, which is negative where the hole is better screened. Satellites, multiplets and vibrations are left out.", "method": "Plane-wave PAW DFT in VASP 6.6.1, in r²SCAN, HSE06 and PBEsol, all on that one structure, with a cutoff of 450 eV, real-space projectors, Gaussian smearing of 0.05 eV, the Γ point, and the Coulomb kernel cut off across the vacuum. The PAW files are Al_GW, O, H, Si_GW, C and N_GW. Each energy is the difference of two self-consistent total energies, with and without the hole (ΔSCF). The hole is spherical and has no spin, and the rest of the core is frozen. The runs have no spin. The electron leaves the slab. Our own classical correction turns the thin slab, with a hole in every cell, into a thick solid with one hole. It treats the hole as a charge in a layered dielectric (after Komsa and Pasquarello, Phys. Rev. Lett. 110, 095505, 2013), whose permittivity is the slab's own answer to a field in r²SCAN. With a hole the bands' fillings are held, with few or no empty bands, so VASP's warnings of too few bands and of their order are expected. The energy is minimised until a step gains under 3 meV, or for at most 16 steps (twice, if those still gain over 30), in PBEsol from the ground state's orbitals, and then in each other functional from the last one's. That aims at the state which grows out of the ground state, though where the hole pulls an empty level down, electrons can drift into it. Charges are Bader's, from critic2, and count the hole's own. They're only a rough guide to a shift, since a hole makes its atom's basin swell, and the border between two atoms of one element moves easily. So a species' gain of Bader electrons overstates what the hole draws from the slab, most of all where its atom is bonded to the surface. A bond here is a distance within about 0.4 Å of the sum of two covalent radii. For H that is 0.3 Å, so a line's fragment may be named without an H that bridges to the surface.", "scale": "The calculation gives only differences, so each functional is made to match one measured line of each element, which no shift depends on: Si 2p3/2 at 107.1 eV in SiH4 gas (our estimate from the 107.3 eV that Ozaki et al., 2016 give for Si 2p, which we take for the doublet's centre); N 1s at 405.52 eV in NH3 gas (as given by Jana and Herbert, 2023); C 1s at 290.84 eV in CH4 gas (as given by Wang and Chong, 2025); O 1s at 539.9 eV in H2O gas (as given by Ozaki et al., 2016); Al 2p3/2 at 72.7 eV from the Fermi level in aluminium (as given by Preobrajenski et al., 2021), with HSE06 made to match r²SCAN on AlCl3 gas instead. ", "known_errors": "Our lab check was on OH, water and small molecules on oxides, half of them on TiO₂. r²SCAN missed 14 measured shifts between two lines of one element in one sample by 0.30 eV on average, or 11% of their mean size (HSE06 by 0.31 eV and PBEsol by 0.29 eV), and by 1.1 at most, and had the right sign in 14 of the 14 of 0.2 eV or more. It missed 4 distances between lines of unlike elements by 0.34 eV on average, or 0.16% (HSE06 by 0.26 eV and PBEsol by 0.53 eV), and by 0.5 at most. That met our own marks. It had no case like this one, with such a species on this sort of substrate, so these values' errors may be larger. The scale of Al is set in a metallic crystal, and carries over to other materials less well. On such scales r²SCAN's binding energies of gases were off from measurements by -0.1 to +0.1 eV for Sn, -1.2 to -0.3 eV for Ti, -1.1 to -0.3 eV for Cr, +0.3 to +0.4 eV for Fe and +0.2 to +0.9 eV for Co (at most 0.3%), and no other element was tested. A distance between such a line and another element's has that error too, and shifts between like compounds should be surer. On the molecules by which we chose the PAW files, r²SCAN's shifts differed on average from those of all-electron PySCF, whose whole core relaxes, by 0.18 eV for Si (7%; 6 molecules; 0.11 eV in the final-state part alone), 0.04 eV for N (1%; 8 molecules; 0.02 eV in the final-state part alone), 0.05 eV for C (1%; 10 molecules; 0.03 eV in the final-state part alone), 0.03 eV for O (2%; 8 molecules; 0.05 eV in the final-state part alone) and 0.15 eV for Al (6%; 6 molecules; 0.09 eV in the final-state part alone). In tests on a few insulators and semiconductors, a line moved by 0.03 eV on average and 0.16 at most with the holes twice as far apart, at the same coverage (21 holes, in PBEsol); by 0.03 eV on average and 0.10 at most with a thicker slab (9 holes, in PBEsol); by 0.01 eV on average and 0.08 at most with a finer k-mesh (15 holes, in PBEsol); by 0.03 eV on average and 0.13 at most with a cutoff of 600 eV and exact projectors (9 holes, in r²SCAN). Between our thin slabs of one compound, the distance of the substrate's own lines from each other varies by up to about 0.4 eV (0.7 in SrTiO₃). No shift of a surface species from a free molecule was checked against measurements, and such a one also has the error of the face's vacuum level. The lines are for this coverage, and include the field of the species in the other cells. In three PBEsol tests outside metals, a quarter of the coverage moved a line by 0.14 to 0.37 eV, or 14 to 27% of the species' change to the vacuum level. A line also depends on its structure: bonds 0.02 Å shorter moved one molecule's Hf 4f by 0.22 eV.", "substrate": {"about": "Its own lines are of a hole on one atom near the clean slab's middle, which is only 4 Å under its outermost atoms, moved by their initial-state shifts to the mean of that element's atoms there.", "binding_energy_eV": {"Al 2p3/2": {"r²SCAN": 77.52, "HSE06": 77.42, "PBEsol": 77.28}, "O 1s": {"r²SCAN": 534.24, "HSE06": 534.16, "PBEsol": 534.34}}, "standard_deviation_of_those_atoms'_levels_in_r²SCAN_eV": {"Al": 0.13, "O": 0.04}, "electronic_permittivity_in_the_slab's_middle_in_r²SCAN": 3.1, "change_of_the_vacuum_level_from_the_clean_face's_in_r²SCAN_eV": 0.08}, "lines": [{"line": "Si 2p3/2", "atom": "Si1", "which_is": "Si in C4H12NSi, bonded to 2 H and N, and to O of the surface", "atoms_like_it_with_itself": 1, "bond_lengths_ang": {"H": [1.49, 1.49], "N": [1.74], "surface O": [1.63]}, "height_over_the_clean_face's_outermost_heavy_atom_ang": 1.7, "binding_energy_eV": {"r²SCAN": 105.53, "HSE06": 105.55, "PBEsol": 105.43}, "shifts": [{"from": "free SiH2(NEt2)2's Si bonded to 2 H and 2 N", "eV": {"r²SCAN": -0.59, "HSE06": -0.61, "PBEsol": -0.63}, "initial-state_part_in_r²SCAN_eV": 0.12, "final-state_part_in_r²SCAN_eV": -0.71}], "in_r²SCAN": {"bader_charge_without_and_with_the_hole_e": [2.92, 2.56], "species'_gain_of_bader_electrons_with_the_hole": 0.28, "correction_for_the_hole's_images_already_included_eV": 2.47}}, {"line": "N 1s", "atom": "N2", "which_is": "N in C4H12NSi, bonded to 2 C and Si", "atoms_like_it_with_itself": 1, "bond_lengths_ang": {"C": [1.47, 1.47], "Si": [1.74]}, "hydrogen_bonds": ["accepted from O, 1.81 Å from the H"], "height_over_the_clean_face's_outermost_heavy_atom_ang": 2.5, "binding_energy_eV": {"r²SCAN": 402.79, "HSE06": 402.83, "PBEsol": 402.95}, "shifts": [{"from": "free SiH2(NEt2)2's N bonded to 2 C and Si", "eV": {"r²SCAN": -0.75, "HSE06": -0.74, "PBEsol": -0.76}, "initial-state_part_in_r²SCAN_eV": 0.02, "final-state_part_in_r²SCAN_eV": -0.77}], "in_r²SCAN": {"bader_charge_without_and_with_the_hole_e": [-1.54, -1.34], "species'_gain_of_bader_electrons_with_the_hole": 0.14, "correction_for_the_hole's_images_already_included_eV": 2.57}}, {"line": "C 1s", "atom": "C3", "which_is": "C in C4H12NSi, bonded to 2 H, N and C", "atoms_like_it_with_itself": 2, "bond_lengths_ang": {"H": [1.09, 1.1], "N": [1.47], "C": [1.52]}, "height_over_the_clean_face's_outermost_heavy_atom_ang": 3.1, "binding_energy_eV": {"r²SCAN": 290.14, "HSE06": 290.17, "PBEsol": 290.13}, "shifts": [{"from": "free SiH2(NEt2)2's C bonded to 2 H, N and C", "eV": {"r²SCAN": -1.02, "HSE06": -1.03, "PBEsol": -1.05}, "initial-state_part_in_r²SCAN_eV": -0.26, "final-state_part_in_r²SCAN_eV": -0.76}], "in_r²SCAN": {"bader_charge_without_and_with_the_hole_e": [0.34, -0.74], "species'_gain_of_bader_electrons_with_the_hole": 0.1, "range_of_the_like_atoms'_initial-state_shifts_from_this_one_eV": [0.0, 0.08], "correction_for_the_hole's_images_already_included_eV": 2.62}}, {"line": "C 1s", "atom": "C4", "which_is": "C in C4H12NSi, bonded to 3 H and C", "atoms_like_it_with_itself": 2, "bond_lengths_ang": {"H": [1.09, 1.09, 1.09], "C": [1.52]}, "height_over_the_clean_face's_outermost_heavy_atom_ang": 3.2, "binding_energy_eV": {"r²SCAN": 289.38, "HSE06": 289.39, "PBEsol": 289.37}, "shifts": [{"from": "free SiH2(NEt2)2's C bonded to 3 H and C", "eV": {"r²SCAN": -0.82, "HSE06": -0.82, "PBEsol": -0.86}, "initial-state_part_in_r²SCAN_eV": -0.13, "final-state_part_in_r²SCAN_eV": -0.69}], "in_r²SCAN": {"bader_charge_without_and_with_the_hole_e": [0.01, -1.1], "species'_gain_of_bader_electrons_with_the_hole": 0.08, "range_of_the_like_atoms'_initial-state_shifts_from_this_one_eV": [0.0, 0.06], "correction_for_the_hole's_images_already_included_eV": 2.64}}, {"line": "O 1s", "atom": "O5", "which_is": "surface O bonded to 2 Al, and to Si of the species", "atoms_like_it_with_itself": 1, "bond_lengths_ang": {"Al": [1.84, 2.01], "species Si": [1.63]}, "hydrogen_bonds": ["accepted from O, 2.22 Å from the H"], "height_over_the_clean_face's_outermost_heavy_atom_ang": 0.1, "binding_energy_eV": {"r²SCAN": 535.17, "HSE06": 535.08, "PBEsol": 535.23}, "shifts": [{"from": "the substrate's own line", "eV": {"r²SCAN": 0.93, "HSE06": 0.92, "PBEsol": 0.89}, "initial-state_part_in_r²SCAN_eV": 0.65, "final-state_part_in_r²SCAN_eV": 0.28}], "in_r²SCAN": {"bader_charge_without_and_with_the_hole_e": [-1.64, -0.95], "correction_for_the_hole's_images_already_included_eV": 2.32}}], "agreement_of_the_functionals": {"shifts_whose_sign_they_agree_on": 5, "shifts_whose_sign_they_disagree_on": 0, "their_mean_span": "0.03 eV, or 4% of the shifts' mean size"}, "clean_face's_top_atoms'_binding_energies_in_r²SCAN_eV": ["O bonded to H and 2 Al, 0.0 Å deep: 535.89", "O bonded to 4 Al, 2.2 Å deep: 534.48"], "structure": {"about": "In Å, with z along the outward normal. The atoms with lines are numbered, and the rest of the species and the slab's nearest atoms follow.", "cell_ang": [[12.576, 0.0, 0.0], [-6.288, 10.891, 0.0], [0.0, 0.0, 22.0]], "atoms": ["Si1 0.00 0.00 0.00", "N2 -0.54 -1.47 0.75", "C3 0.46 -2.37 1.35", "C4 -0.01 -3.82 1.44", "O5 0.00 -0.04 -1.63", "H -0.94 1.05 0.48", "H 1.36 0.29 0.54", "C -1.90 -1.09 2.83", "C -1.87 -1.50 1.36", "H -1.51 -0.07 2.95", "H -1.29 -1.75 3.45", "H -2.92 -1.12 3.22", "H -2.29 -2.52 1.26", "H -2.52 -0.86 0.77", "H 1.34 -2.32 0.71", "H 0.76 -2.02 2.35", "H -0.80 -3.95 2.17", "H -0.37 -4.17 0.47", "H 0.82 -4.45 1.75", "H -0.82 -2.23 -0.86", "Al 1.09 1.06 -2.63", "Al 0.20 -1.56 -2.93", "H -1.72 2.39 -0.88", "H 2.81 0.76 -0.88", "H -2.21 0.17 -1.77", "H 1.27 -5.02 -0.92", "H -1.27 -4.54 -1.72", "O 1.59 -2.08 -1.73", "H -3.22 -3.45 -0.92", "O -2.92 -0.50 -1.73", "O 0.86 -4.73 -1.74", "O 1.36 -0.39 -3.86", "O -0.97 -2.50 -1.79", "O -1.87 2.15 -1.79", "O 2.65 0.60 -1.81", "O 0.68 2.58 -1.71", "H 2.33 -1.45 -1.71", "O -0.29 1.53 -3.87", "O -1.37 -1.08 -3.87", "O -2.01 -5.17 -1.72", "H 0.09 -6.91 -0.87", "H -4.16 1.23 -0.91", "H 3.69 -3.81 -0.88"]}, "run_times": ["the ground state of a slab in VASP, in PBEsol and then r²SCAN and then HSE06, with its answer to a field (171 atoms): 3,305 s on 16 vCPUs (AMD EPYC).", "a core hole of a slab in VASP, in PBEsol and then r²SCAN and then HSE06, 5 runs (171 atoms): 1,062 to 1,528 s each on 16 vCPUs (AMD EPYC)."]}